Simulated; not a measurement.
{"formula": "SnS", "space_group": "Pnma", "property": "relaxed structure and ground state", "method": {"name": "r²SCAN", "program": "VASP 6.6.1", "in_general": "The crystal is relaxed with density functional theory in VASP, a plane-wave PAW code, using r²SCAN, a meta-GGA functional, with spin. DFT starts from a learned potential's guess (PET-MAD or PET-OMat) where that lies near the starting structure, and from the starting structure too where the guess goes far. A few collinear magnetic orders are tried wherever a moment survives, and the relaxation keeps the starting symmetry unless such an order lowers it. All this is at 0 K, for perfectly ordered crystals, without zero-point energy, spin–orbit coupling, a Hubbard U or long-range dispersion forces. VASP gives the energies, forces and stresses, and our own optimiser moves the atoms and the cell, with the stress corrected for the finite cutoff."}, "values": {"volume_Å3_per_atom": 25.56, "density_g_per_cm3": 4.9, "formation_energy_eV_per_atom": -0.495, "cohesive_energy_eV_per_atom": 3.57, "band_gap_eV": 1.18, "least_direct_gap_eV": 1.49, "magnetic_order": "none"}, "structure": {"cell": {"a": 11.337, "b": 3.96, "c": 4.554}, "sites": [["Sn", "4c", 0.1206, 0.25, 0.1365], ["S", "4c", 0.3481, 0.25, 0.0133]], "relaxed_in": "r²SCAN", "starting_structure": "a measured one from the Crystallography Open Database", "before_relaxation": {"space_group": "Pnma", "cell": {"a": 11.2, "b": 3.987, "c": 4.334}, "sites": [["Sn", "4c", 0.1194, 0.25, 0.1198], ["S", "4c", 0.3508, 0.25, 0.0207]]}}, "measured": ["Measured at an unlisted temperature: a = 11.200 Å, b = 3.987 Å and c = 4.334 Å (Zeitschrift für Kristallographie 148, 295, 1978; COD 8104281). The relaxed volume is 5.6% larger. In the measured cell, the relaxed fractional coordinates put every atom within 0.08 Å of its measured place."], "notes_on_the_results": {"notes": ["Relaxed SnS: space group Pnma, 8 atoms in the primitive cell, 25.56 Å³ per atom, 4.90 g/cm³", "Neighbours: Sn has 3 S at 2.64 Å [SnS₃ trigonal pyramid]. S has 3 Sn at 2.64 Å. The shortest Sn–Sn distance is 3.60 Å.", "The strongest bonds, judged by their lengths, form layers, and the shortest contact between those is Sn–S at 3.48 Å.", "Formation energy: −0.495 eV per atom, from grey Sn (space group Fd-3m) and orthorhombic S₈ (space group Fddd).", "Cohesive energy: 3.57 eV per atom, from free atoms. The elements' own are Sn 3.22, S 2.93. These all leave out spin–orbit coupling, which usually lowers a free atom's energy more than a bound one's, and so would probably lower the crystal's cohesive energy by up to about 0.16 eV per atom.", "Magnetism: no moments survive from a start with parallel spins.", "Band gap (r²SCAN): 1.18 eV, indirect, from a point near k = (0, 0, 0.46) to a point near k = (0, 0.33, 0). The least direct gap is 1.49 eV, at a point near k = (0, 0.32, 0). Here k is in the reciprocal axes of the conventional cell."]}, "run_times": {"this_calculation": ["VASP, r²SCAN single point (8 atoms, 24 k-points, spin-polarised, light settings): 2.0 min on 4 vCPUs (AMD EPYC).", "The learned potential PET-OMat, finite-difference Hessian to precondition DFT's relaxation, 2 runs (8 atoms): 8 to 10 s each on 4 vCPUs.", "VASP, r²SCAN relaxation (8 atoms, 24 k-points, 5 steps): 5.7 min on 4 vCPUs (AMD EPYC).", "VASP, r²SCAN relaxation (8 atoms, 100 k-points, 4 steps): 3.5 min on 16 vCPUs (Intel Xeon).", "VASP, r²SCAN single point with band energies (8 atoms, 50 k-points, bands at 154 k-points): 11 min on 4 vCPUs (AMD EPYC).", "Together these used 2.2 vCPU-hours."]}}